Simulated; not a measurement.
{"formula": "Hf2ZrB6", "space_group": "P6/mmm", "property": "orbital make-up of the electronic states", "method": {"name": "r²SCAN, with Löwdin's projections of the states", "program": "our DFT code", "known_error": "In our tests on 61 crystals, our DFT code and VASP agreed within 0.05 eV on a centre and 1 point on a share nine times in ten, but another choice of orbitals often changes a share by 10 to 60% of itself, and typically moves a centre by 0.1 eV, or by 0.3 for an early metal's d and 0.7 for a metal's p."}, "notes": ["Our DFT code projects the states on free atoms' orbitals, made orthogonal by Löwdin's method, and our own script averages over energy, so counts and shares are approximate.", "A shell's centre is the mean energy of the middle 80% of its filled states, over all its element's atoms, and its marks are the means around their 10% and 90% points. Its count includes its share of the bonds, so a formally empty shell has one too.", "Energies are from the Fermi level, and states are counted down to −17 eV. A shell may have gaps between its marks, so its centre is a mean and needn't be a level. Weight in a distant band can pull a mark far out, and the centre too.", "Densities of states are of both spins, and are converged to about 5%, except beside narrow peaks and in dips. Those at the Fermi level are averaged over about 0.1 eV, so beside a steep edge they take in its tail.", "The rest of the states lies in shells that aren't named, such as most elements' outer s, or in no orbital, as between the atoms. Most metals' empty p shells aren't projected on, so their neighbours' counts and shares take in part of that weight.", "These states are calculated without spin–orbit coupling, which would split Hf 5d."], "structure": {"cell": {"a": 3.147, "c": 10.51}, "sites": [["Hf", "2e", 0, 0, 0.3348], ["Zr", "1a", 0, 0, 0], ["B", "2d", "1/3", "2/3", 0.5], ["B", "4h", "1/3", "2/3", 0.17]], "relaxed_in": "r²SCAN", "starting_structure": "a calculated one, made by putting other elements into a structure from the Materials Project or the Crystallography Open Database and relaxing it with the learned potential PET-OMat"}, "values": {"filled_shells": {"Hf 5d": {"electrons_per_atom": 3.0, "centre_eV": -4.32, "lower_mark_eV": -10.1, "upper_mark_eV": -1.4}, "Zr 4d": {"electrons_per_atom": 3.0, "centre_eV": -3.8, "lower_mark_eV": -9.2, "upper_mark_eV": -1.3}, "B 2p": {"electrons_per_atom": 2.5, "centre_eV": -5.21, "lower_mark_eV": -9.8, "upper_mark_eV": -2.7}}, "states_at_the_fermi_level_per_eV_per_atom": 0.09, "mean_states_per_eV_per_atom_in_ranges_from_the_fermi_level": {"−1.5 to 0 eV": 0.1, "−0.3 to 0 eV": 0.067, "0 to 0.3 eV": 0.11, "0 to 1.5 eV": 0.2}, "shares_at_the_fermi_level_percent": {"Hf 5d": 44, "Zr 4d": 27, "B 2p": 26, "the rest": 3}, "states_at_the_fermi_level_per_eV_per_atom_of_its_element": {"Hf 5d": 0.18, "Zr 4d": 0.22, "B 2p": 0.035}}, "ground_state": {"method": "r²SCAN", "program": "our DFT code", "energy_above_hull_meV_per_atom": 0, "magnetic_order": "none"}, "notes_on_the_results": {"notes": ["Within 1.5 eV of the Fermi level the density of states, per eV and atom and averaged over about 0.1 eV, is highest (0.36) at the upper end of that range. Within 1.5 eV of the Fermi level it is lowest (0.045) at −0.35 eV."]}, "run_times": {"this_property": ["Our DFT code, r²SCAN single point with density of states (9 atoms, 676 k-points, 4,032-point k-mesh for the density of states): 9 s on 16 vCPUs (AMD EPYC)."]}}